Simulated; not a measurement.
{"formula": "NbVO4", "space_group": "Cmm2", "property": "spontaneous polarisation and its reversal", "method": {"name": "r²SCAN+U (U = 1 eV on V), by the Berry phase along a path from a relaxed non-polar structure, at 0 K", "program": "The DFT code, with our own scripts for that structure, the path, the branch and the barrier", "known_error": "In our tests on 22 ferroelectric phases, the polarisation at 0 K was typically 28% from the one measured at finite temperature and usually too high, by half or more in all five with barriers under 5 meV per atom. At worst it was 6.6 times the measured one in SrBi₂Ta₂O₉ and 3.5 times in Sn₂P₂S₆, or 1.9 and 2.3 times other published values, which we took up only after seeing those misses. No measurement tests the barrier or the field."}, "notes": ["The polarisation is the change from the reference, a non-polar structure halfway to the reversed crystal, on the one branch that the Berry phase follows over 5 points of a path from there to the crystal, which are interpolated and not relaxed. It is the charge that this route carries, and one that moves other atoms, or turns whole molecules, can give another size or the opposite sign.", "The shifts of the crystal's sites run from the reference to the crystal, and are measured from the mean of the O atoms.", "The reference is the top of the path. Another route could be easier.", "The remaining notes are on the crystal's structure and ground state.", "In our tests on oxides, the gap in r²SCAN with a U missed measured ones by 0.5 eV on average, and was about as often too wide as too narrow.", "r²SCAN+U can choose the wrong magnetic order, or give one to a crystal that really has none."], "caution": "Some of these results are doubtful; see the notes after them.", "values": {"spontaneous_polarisation_μC_per_cm2": 31.3, "switching_barrier_upper_bound_meV_per_atom": 1.1, "polar_well_depth_upper_bound_meV_per_atom": null, "ideal_switching_field_upper_bound_MV_per_cm": null, "its_components_along_the_axes_μC_per_cm2": {"c": 31.3}, "quanta_between_branches_μC_per_cm2": {"c": 73.8}, "shifts_along_the_polarisation_Å": {"Nb": 0.15, "V": 0.02, "O1": -0.01, "O2": 0.01}, "reference_band_gap_eV": 0.68, "reference_energy_above_the_crystal_meV_per_atom": null, "reference_structure": {"space_group": "Cmmm", "cell": {"a": 6.53, "b": 6.665, "c": 3.06}, "sites": [["Nb", "2a", 0, 0, 0], ["V", "2c", 0.5, 0, 0.5], ["O", "4g", 0.301, 0, 0], ["O", "4j", 0, 0.1935, 0.5]]}}, "structure": {"cell": {"a": 6.504, "b": 6.677, "c": 3.077}, "sites": [["Nb", "2a", 0, 0, 0], ["V", "2b", 0, 0.5, 0.4561], ["O", "4d", 0.3003, 0, 0.9463], ["O", "4e", 0, 0.1953, 0.4558]], "relaxed_in": "r²SCAN+U (U = 1 eV on V)", "starting_structure": "a calculated one from the Materials Project"}, "ground_state": {"method": "r²SCAN+U", "program": "dft", "energy_above_hull_meV_per_atom": 34, "magnetic_order": "antiferromagnetic"}, "notes_on_the_results": {"notes": ["Relaxed with its symmetry held, the reference came out 1.1 meV per atom above the crystal. It is given with its own axes, origin and order of sites.", "The ideal field, which is too unsure to be given as a value, came out as 0.8 MV/cm, from the path's steepest slope of the energy against the polarisation, with the whole crystal turning over at once. Real crystals switch at far lower fields, by moving the walls between domains, if they don't break down first.", "The path has a gap at every point that was calculated.", "With a U this crystal's electrons have several states, which weren't searched again in the reference. That could therefore lie lower, so its energy, the well's depth and the field aren't given as values. Where a reference slides back into the crystal, it is relaxed again from a symmetric filling of the orbitals, which can leave it tens of meV per atom too high.", "The remaining notes are on the crystal's structure and ground state.", "The crystal lies 34 meV per atom above another structure of this formula, one from OQMD in space group C2/m."]}, "run_times": {"this_property": ["r²SCAN+U relaxation (12 atoms, 140 k-points, spin-polarised, 7 steps): 18 s on 16 vCPUs (AMD EPYC).", "r²SCAN+U single point (12 atoms, 270 k-points, spin-polarised): 18 s on 16 vCPUs (AMD EPYC).", "r²SCAN+U single point with band energies, 2 runs (12 atoms, 270 k-points, spin-polarised): 16 s (bands at 11 k-points) and 29 s (bands at 224 k-points) on 16 vCPUs (AMD EPYC).", "r²SCAN+U single point with Berry-phase polarisation, 5 runs (12 atoms, 308 k-points, spin-polarised): 29 to 47 s each on 16 vCPUs (AMD EPYC), summing to 3.2 min.", "Together these used 73 vCPU-minutes."]}}